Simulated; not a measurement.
{"formula": "Zn2SiS4", "space_group": "I-42m", "property": "spin–orbit splittings at the band edges", "method": {"name": "r²SCAN with spin–orbit coupling", "program": "dft", "known_error": "In our tests on 11 semiconductors with no atom heavier than tellurium, r²SCAN's split-off energies were typically 5% under the measured ones (in Carrier and Wei, arXiv:cond-mat/0403409), while its gaps are usually too narrow, and its spin splittings have had only one test against measurement (Sakano et al., arXiv:1205.3005)."}, "notes": ["The bands, and so the gap, were made self-consistent with spin–orbit coupling, with no atom moved.", "Coordinates of k are in the reciprocal axes of the conventional cell.", "The remaining notes are on the crystal's structure and ground state.", "The gap in r²SCAN is typically 20 to 30% too narrow, by our tests."], "values": {"r²SCAN_gap_without_the_coupling_eV": 3.43, "r²SCAN_gap_with_the_coupling_eV": 3.43, "valence_top_at": "zone-boundary point k = (0.5, 0.5, 0)", "conduction_bottom_at": "Γ", "valence_spin_splitting_meV": 0, "valence_spin_splitting_coefficient_α_eV_Å": "under 0.05", "conduction_spin_splitting_meV": 0, "conduction_spin_splitting_coefficient_α_eV_Å": "under 0.05"}, "structure": {"cell": {"a": 5.47, "c": 9.676}, "sites": [["Zn", "4d", 0, 0.5, 0.25], ["Si", "2a", 0, 0, 0], ["S", "8i", 0.2352, 0.2352, 0.1146]], "relaxed_in": "r²SCAN", "starting_structure": "a calculated one, made by putting other elements into a structure from the Materials Project or the Crystallography Open Database and relaxing it with the learned potential PET-OMat"}, "ground_state": {"method": "r²SCAN", "program": "dft", "energy_above_hull_meV_per_atom": 5, "magnetic_order": "none"}, "notes_on_the_results": {"notes": ["Without the coupling, neither edge is a threefold level that lies clear of the other bands, so no split-off energy is given.", "Spins at the valence edge: the band's two branches lie within 1 meV of each other. Near the zone-boundary point k = (0.5, 0.5, 0) they have no splitting that is linear in k, or one with a coefficient under 0.05 eV Å. The fit gives about 0.021, which is too small to be resolved here.", "Spins at the conduction edge: the band's two branches lie within 1 meV of each other. Near Γ they have no splitting that is linear in k, or one with a coefficient under 0.05 eV Å."]}, "run_times": {"this_property": ["r²SCAN+SOC single point with band energies (7 atoms, 75 k-points, with a search for the band edges over many further k-points): 10 s on 16 vCPUs (AMD EPYC)."]}}